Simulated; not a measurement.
{"formula": "Sr2AgIn3Ga4", "space_group": "P-4m2", "property": "optical response and colour of a metal", "method": {"name": "r²SCAN", "program": "dft", "known_error": "In our tests on 21 metals, its reflectance near 633 nm missed the measured one by 4 percentage points in the median, but by 19 to 28 in copper, TiN and AuAl₂, and in an earlier test by 38 in VN."}, "notes": ["The spectrum is that of independent particles, without local fields or spin–orbit coupling. The free electrons' damping isn't calculated, but taken as 0.1 eV. The transitions between bands are smeared by 0.1 eV, and their lifetimes, which would smooth peaks and dips, are left out.", "A reflectance is a flat surface's at normal incidence, and the colour is that of its mirror reflection in daylight. They and ε are means over polarisations. The film is free-standing and has that mean ε, and the sunlight is AM1.5G. The sphere is far smaller than the wavelength, and a value for a range is a mean over photon energy. The dip is the lowest clear local minimum from 390 to 750 nm, and its place is only rough.", "The lowest plasmon is taken as the first energy at which ε₁ rises through zero with an ε₂ under 2, or under 5 if that zero is sharp. The strongest peak of energy loss can lie far higher. Over 8 eV ε₁ often grazes zero, so the plasmon can be many eV wide, and another zero could have counted. Its energy hasn't been tested against measurement."], "structure": {"cell": {"a": 4.557, "c": 11.562}, "sites": [["Sr", "2g", 0, 0.5, 0.2461], ["Ag", "1a", 0, 0, 0], ["In", "1b", 0.5, 0.5, 0], ["In", "2g", 0, 0.5, 0.6367], ["Ga", "1c", 0.5, 0.5, 0.5], ["Ga", "1d", 0, 0, 0.5], ["Ga", "2g", 0, 0.5, 0.8677]], "relaxed_in": "r²SCAN", "starting_structure": "a calculated one from the Alexandria database"}, "values": {"unscreened_plasma_energy_of_free_electrons_eV": 4.41, "least_unscreened_plasma_energy_over_polarisations_eV": 2.66, "polarisation_of_plasmon_and_onset": "across c", "lowest_plasmon_eV": 11.86, "interband_onset_eV": null, "reflectance_percent": {"450 nm": 56, "550 nm": 60, "633 nm": 54, "650 nm": 54}, "permittivity_at_633_nm": {"ε1": 1.4, "ε2": 22}, "dip_in_reflectance": {"wavelength_nm": 650, "reflectance_percent": 54}, "interband_ε2": {"0.5 eV": 50, "0.75 eV": 27, "1 eV": 23, "1.25 eV": 23, "1.5 eV": 28, "2 eV": 23, "3 eV": 19, "5 eV": 4.9}, "colour_CIELAB": {"L*": 81, "a*": -3, "b*": 2, "C*": 4}, "sunlight_absorbed_by_an_opaque_piece_percent": 39, "daylight_through_a_10_nm_film_percent": 19, "width_of_hyperbolic_range_eV": 0.0, "absorption_of_a_small_sphere_in_water_um2_per_um3": {"400 to 700 nm": 13, "700 to 1350 nm": 5.6}, "mean_interband_ε2_from_800_to_2500_nm": 29}, "ground_state": {"method": "r²SCAN", "program": "dft", "energy_above_hull_meV_per_atom": 48, "magnetic_order": "none"}, "notes_on_the_results": {"notes": ["The free electrons' plasma energy is 4.41 eV (5.1 across c and 2.7 along c). The plasmon is given for light polarised across c, where the crystal conducts best. That polarisation's ε₁ first rises through zero at 1.27 eV, but with an ε₂ of 21 that is too damped to count as a plasmon. The lowest zero that is sharp, or has little loss, is the plasmon at 11.86 eV.", "Up to 8 eV, the mean ε₂ of the transitions between bands has a local peak of 29 at 1.5 eV. For light polarised across c, the ε₂ of the transitions between bands is already over 1 at 0.3 eV, the lowest energy that is looked at, so no onset is given. A clear window, in which it stays under 1 just above the plasmon, is looked for only where the plasmon lies under 5 eV.", "At 633 nm, by axis, ε is 3.1 + 21i across c and −1.9 + 25i along c. Depending on the polarisation, it reflects 52% across c and 59% along c, a contrast of 6 points by the unrounded values.", "The absorption of a small sphere of it in water has no strong, clear peak between 0.5 and 5 eV, but rises to 107 μm² per μm³ by 5 eV. The sphere's plasmon needs ε₁ near −3.5 and a small ε₂.", "From 0.86 eV to 1.27 eV, ε₁ is negative for one polarisation and positive for another, and that is the widest of several such stretches. But to count as hyperbolic it has to be larger in size than ε₂ in both, and no such range is 0.05 eV wide. Within that stretch it comes nearest at 1.18 eV, where ε is −4.9 + 20i across c and 7.7 + 31i along c."]}, "run_times": {"this_property": ["r²SCAN single point with independent-particle optics (10 atoms, 256 k-points, 128-point k-mesh for the optics, 143 bands, k·p interpolation between the k-points): 2.0 min on 4 vCPUs (AMD EPYC)."]}}